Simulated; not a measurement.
{"formula": "ZrCo", "space_group": "Pm-3m", "property": "relaxed structure and ground state", "method": {"name": "BLYP", "program": "dft", "in_general": "The crystal is relaxed with density functional theory in a plane-wave PAW code, using BLYP, a GGA functional, with spin. DFT starts from a learned potential's guess (PET-MAD or PET-OMat) where that lies near the starting structure, and from the starting structure too where the guess goes far. A few collinear magnetic orders are tried wherever a moment survives, and the relaxation keeps the starting symmetry unless such an order lowers it. All this is at 0 K, for perfectly ordered crystals, without zero-point energy, spin–orbit coupling, a Hubbard U or long-range dispersion forces."}, "structure": {"cell": {"a": 3.234}, "sites": [["Zr", "1a", 0, 0, 0], ["Co", "1b", 0.5, 0.5, 0.5]], "relaxed_in": "BLYP", "starting_structure": "a measured one from the Crystallography Open Database", "before_relaxation": {"space_group": "Pm-3m", "cell": {"a": 3.194}, "sites": [["Zr", "1a", 0, 0, 0], ["Co", "1b", 0.5, 0.5, 0.5]]}}, "values": {"volume_Å3_per_atom": 16.91, "density_g_per_cm3": 7.37, "formation_energy_eV_per_atom": -0.348, "band_gap_eV": 0.0, "magnetic_order": "ferromagnetic", "net_spin_moment_μB_per_formula_unit": 0.93, "largest_atomic_spin_moment_μB": 1.06}, "measured": ["Measured at an unlisted temperature: a = 3.194 Å (Vestnik Moskovskogo Universiteta, Khimiya 23, 35, 1968; COD 1524036). The relaxed volume is 3.8% larger."], "notes_on_the_results": {"notes": ["Relaxed ZrCo: space group Pm-3m, 2 atoms in the primitive cell, 16.91 Å³ per atom, 7.37 g/cm³", "Neighbours: Zr has 8 Co at 2.80 Å and 6 Zr at 3.23 Å. Co has 8 Zr at 2.80 Å and 6 Co at 3.23 Å.", "Formation energy: −0.348 eV per atom, from hcp Zr (space group P6_3/mmc) and ferromagnetic hcp Co (space group P6_3/mmc).", "Magnetism: ferromagnetic, with a net moment of 0.93 μB per formula unit (μ₀M = 0.321 T). The moments within atomic spheres, whose radii are about 0.4 of each atom's shortest bond and so grow with it, are Zr −0.05, Co 1.06 μB.", "This is the lowest state found from six collinear starts. On the structure relaxed from parallel spins, rougher runs with fewer k-points give the states these energies in meV per Co, by the share of Co–Co pairs that are opposed: parallel, 0; all at 3.23 Å (0.8 μB on Co), +11.4; half at 3.23 Å (0.8 μB on Co), +17.2; 2/3 at 3.23 Å (0.8 μB on Co), +19.5. With each relaxed and with the full k-points, the best other state lies 13.1 meV per Co higher. The list leaves out further states, from +26 up.", "Band gap (BLYP): none, so it is a metal. The density of states at the Fermi level, averaged over about 0.1 eV, is 0.79 per eV per atom. Its spin polarisation is 42%, in favour of the majority spin."]}, "run_times": {"this_calculation": ["The learned potential PET-OMat, first guess at the structure, which DFT may not use (2 atoms): 5 s on 4 vCPUs (AMD EPYC).", "BLYP single point, 8 runs: from 1 s (2 atoms, 1,458 k-points, light settings) to 12 s (8 atoms, 512 k-points, spin-polarised, light settings) on 4 vCPUs (AMD EPYC), summing to 38 s.", "BLYP relaxation, 3 runs (spin-polarised): from 11 s (4 atoms, 8×8×8 k-mesh, 4 steps) to 20 s (2 atoms, 6,912 k-points, 4 steps) on 4 vCPUs (AMD EPYC), summing to 46 s.", "BLYP relaxation (4 atoms, 3,456 k-points, spin-polarised, 4 steps): 7 s on 16 vCPUs (AMD EPYC).", "BLYP single point with band energies (2 atoms, 6,912 k-points, bands at 204 k-points, spin-polarised): 11 s on 4 vCPUs (AMD EPYC).", "Together these used 8.5 vCPU-minutes."]}}